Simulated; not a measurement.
{"formula": "C10H12O4N2", "space_group": "P-1", "property": "refractive index and optical absorption", "method": {"name": "r²SCAN+rVV10 by independent particles, moved to HSE06's gap, without excitons, local fields, phonons or spin–orbit coupling", "program": "dft", "known_error": "In our tests on three crystals of molecules or rare-gas atoms the refractive index was 6 to 9% too high, partly because their relaxed cells are denser than the measured ones."}, "notes": ["Local fields, which are strong in a molecule or a molecular ion, would lower the index most along its bonds, and can halve the birefringence, though they hardly changed a carbonate's.", "The onsets rest on HSE06's gap, which is too narrow in such crystals, and leave out excitons, which lower a real edge and so take back much of that error, or reverse it. In our two tests, that gap lay 0.3 and 0.4 eV above the measured edge of absorption.", "Coordinates of k are in the reciprocal axes of the conventional cell.", "The remaining notes are on the crystal's structure and ground state.", "In a crystal of molecules, the gap in r²SCAN+rVV10 was typically 35 to 45% narrower than by G₀W₀ in our tests."], "structure": {"cell": {"a": 4.862, "b": 6.234, "c": 7.993, "alpha": 82.6, "beta": 80.4, "gamma": 89.22}, "sites": [["C", "2i", 0.0203, 0.1946, 0.1224], ["C", "2i", 0.0732, 0.2978, 0.5784], ["C", "2i", 0.16, 0.5936, 0.3489], ["C", "2i", 0.1617, 0.0838, 0.66], ["C", "2i", 0.2327, 0.3936, 0.4267], ["H", "2i", 0.2292, -0.0246, 0.5638], ["H", "2i", 0.2367, 0.4287, 0.9586], ["H", "2i", 0.2844, 0.6655, 0.2303], ["H", "2i", 0.334, 0.1024, 0.7293], ["H", "2i", 0.4155, 0.3122, 0.3678], ["H", "2i", 0.4384, 0.2297, 0.0514], ["O", "2i", 0.0724, 0.013, 0.2218], ["O", "2i", 0.215, 0.7283, 0.8743], ["N", "2i", 0.2509, 0.2757, 0.0192]], "relaxed_in": "r²SCAN+rVV10", "starting_structure": "a measured one from the Crystallography Open Database"}, "values": {"refractive_index_at_long_wavelengths": 1.71, "electronic_permittivity": 2.94, "refractive_index_at_589_nm": 1.75, "refractive_index_at_589_nm_by_polarisation": {"at 40° from c": 1.52, "at 44° from a": 1.83, "at 36° from b": 1.86}, "birefringence_at_long_wavelengths": 0.307, "birefringence_at_589_nm": 0.336, "abbe_number": 32, "onset_of_direct_absorption_at_1_per_μm_eV": 5.22, "onset_above_band_gap_eV": 0.01, "onset_of_direct_absorption_at_10_per_μm_eV": 5.29, "direct_absorption_at_589_nm_per_μm": 0, "efficiency_of_an_ideal_solar_cell_0.5_μm_thick_by_direct_absorption_percent": 0.0}, "ground_state": {"method": "r²SCAN+rVV10", "program": "dft", "energy_above_hull_meV_per_atom": 154, "magnetic_order": "none"}, "notes_on_the_results": {"notes": ["Every transition is moved up by 0.81 eV, which makes the least direct gap 5.22 eV, as in HSE06. That is also its band gap, to within 0.02 eV.", "The transition across r²SCAN+rVV10's least direct gap, at the zone-boundary point k = (0.5, 0, 0.5), is allowed: its Kane energy 2|p|²/m is 1.47 eV, as a mean over polarisations.", "Some polarisation reaches 1 per μm at 5.22 eV, and at 5.91 eV all of them do, a spread of 0.69 eV. The first polarisation lies at 53° from b and the last at 46° from a, 66° apart.", "Up to 12 eV, the mean ε₂, smoothed by 0.1 eV, has peaks of 4.6 at 5.8 eV, 4.3 at 6.2 eV, 2.3 at 7.9 eV and 1.8 at 8.5 eV.", "The remaining notes are on the crystal's structure and ground state.", "Its volume ends 8% smaller than in the measured structure from which it began. The calculation leaves out thermal and zero-point expansion."]}, "run_times": {"this_property": ["HSE06 single point with band energies (28 atoms, 24 k-points, bands at 6 k-points): 13 s on 16 vCPUs (AMD EPYC).", "r²SCAN+rVV10 single point with independent-particle optics (28 atoms, 72 k-points, 36-point k-mesh for the optics, 106 bands, k·p interpolation between the k-points): 18 s on 16 vCPUs (AMD EPYC).", "r²SCAN+rVV10 single point with independent-particle optics (28 atoms, 72 k-points, 1 k-point for the optics, 41 empty bands): 12 s on 16 vCPUs (AMD EPYC).", "Together these used 11 vCPU-minutes."]}}